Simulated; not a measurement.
{"formula": "Mg2B2O5", "space_group": "P-1", "property": "point defect", "of": {"defect": "Li on Mg's site", "site": ["Mg", "2i", 0.2657, 0.6271, 0.8973]}, "method": {"name": "r²SCAN supercell at one k-point, searched from several starting structures in PBEsol, corrected for its size, and set against HSE06's band edges", "program": "VASP 6.6.1, with our DFT code for the band edges and the permittivity, and pydefect 0.10.1 for the correction", "known_error": "Twenty-four acceptors' levels were 0.26 eV from measured ones on average, and mostly too deep, and localised holes were up to 0.8 eV too deep; formation energies were 0.5 eV off for Schottky and Frenkel pairs, nearly all in halides, and a like calculation of neutral oxygen vacancies was 0.8 eV off."}, "notes": ["Charges from +1 to −1 were calculated, in a supercell of 108 atoms whose images lie 10.3 Å apart. There, at one mean-value k-point, away from Γ, VASP relaxed nine defect structures with PBEsol, and then, with r²SCAN, the best at each charge that the defect held. A relaxation stops, often at its first step in the second functional, once it is predicted to gain under 4 meV more in the first or 8 meV in the second, and that gain is counted. One that runs out of steps may have up to 50 meV left. The size correction (after Kumagai and Oba) uses a static permittivity of 6.2 to 7.3 by axis. Of two sites it is on the one that is lowest at a charge of −1, by 0.10 eV in PBEsol. Its other charges were started only there, and on another site its levels may differ.", "The remaining notes are on the crystal's structure and ground state.", "The gap in r²SCAN is typically 20 to 30% too narrow, by our tests."], "caution": "Some of these results are doubtful; see the notes after them.", "structure": {"cell": {"a": 3.111, "b": 6.162, "c": 9.202, "alpha": 104.43, "beta": 90.26, "gamma": 92.08}, "sites": [["Mg", "2i", 0.2313, 0.2098, 0.3543], ["Mg", "2i", 0.2657, 0.6271, 0.8973], ["B", "2i", 0.1644, 0.1205, 0.8308], ["B", "2i", 0.1995, 0.6817, 0.3569], ["O", "2i", 0.0632, 0.8618, 0.3001], ["O", "2i", 0.2357, 0.3042, 0.9466], ["O", "2i", 0.2416, 0.4775, 0.2583], ["O", "2i", 0.2708, 0.7249, 0.5053], ["O", "2i", 0.2771, 0.9069, 0.8197]], "relaxed_in": "r²SCAN", "starting_structure": "a measured one from the Crystallography Open Database"}, "values": {"host_band_gap_eV": 7.17, "stable_charges": [0, -1], "further_charges_may_be_stable": true, "transition_levels": [{"charges": "0/-1", "above_valence_band_eV": 1.9, "below_conduction_band_eV": 5.28, "kind": "hole localised at the defect"}], "formation_energy_with_fermi_level_at_valence_band_top_eV": {"0": 1.48, "-1": 3.38}, "formation_energy_with_fermi_level_in_mid_gap_eV": -0.21, "growth_for_these_energies": {"favours_the_defect": "most", "chemical_potentials_from_elements_at_0_K_eV": {"Li": -2.95, "Mg": -4.97}, "in_equilibrium_with": ["O₂ gas at 1000 K and 1 bar", "solid LiBO₂ from the Materials Project"]}, "unpaired_electrons": {"0": 1, "-1": 0}, "capture_of_a_carrier": {"charge_before": 0, "captures": "electron", "zero_phonon_line_eV": 5.27, "relaxation_energy_eV": 1.41, "mean_phonon_energy_meV": 96, "huang_rhys_factor": 14.6, "classical_barrier_to_nonradiative_capture_eV": 2.66, "emission_peak_if_radiative_eV": 3.87, "emission_width_at_300_K_eV": 0.89}}, "ground_state": {"method": "r²SCAN", "program": "our DFT code", "energy_above_hull_meV_per_atom": 0, "magnetic_order": "none"}, "notes_on_the_results": {"notes": ["Aligned by the mean electrostatic potential, HSE06's valence-band top lies 0.91 eV below r²SCAN's, and its conduction-band bottom 0.25 eV above r²SCAN's, whose gap is 6.02 eV with the supercell's settings. Unless it is said below, a deep level stays put while those edges move, so its depth changes by that edge's shift.", "At the level (0/−1) the hole is localised on a single O (one with 1 B and 2 Mg neighbours). Its energy is taken from the orbital that it empties, in the distorted cell with that orbital filled, since r²SCAN would spread it out, and moves with the valence-band top from r²SCAN to HSE06. It isn't known whether the defect can turn positive, since no starting structure put a second hole into the first one's distortion.", "At a charge of −1, it has 6 O at 2.04 to 2.23 Å, where Mg had 6 O at 2.02 to 2.15 Å. At a charge of 0 the defect has the localised hole. 67% of its orbital is on one O, with 25% on another O nearby. The first O's bond to B, of 1.35 Å, lengthens by 0.03 Å, and its 2 bonds to Mg, of 1.98 to 2.01 Å, lengthen by between 0.12 and 0.18 Å.", "At a charge of 0 the defect can capture an electron from the conduction-band bottom, which frees 5.27 eV. The atoms then move, by 1.6 amu^½ Å in mass-weighted distance, and give 1.41 eV to phonons, so the emission peaks at 3.87 eV. Of that relaxation, 0.42 eV is the correction for the cell's size, mostly for the ions' polarisation beyond it. The motion and its forces are only those within the cell. By the forces that set off that motion, the phonons' mean energy is 96 meV, and so the Huang–Rhys factor is 15. That makes the band 0.87 eV wide at half its height in the cold, and 0.89 eV at 300 K. The two states' parabolas cross 2.7 eV up, which is the classical barrier to capture without light. Any error in HSE06's gap passes into these energies. Stiff modes rule the phonons' mean energy, so the Huang–Rhys factor is a lower bound. The electron is taken from its band's edge, though by this method it first traps itself in this crystal, by 1.06 eV, which would lower the zero-phonon line by as much. In our tests in GaN, this method's emission peaks were 0.15 to 0.9 eV too low.", "By this method a hole also traps itself in the perfect crystal, by 1.12 eV, so no more than the rest of its depth binds it to the defect.", "O₂ is taken as no richer than at 1000 K and 1 bar, and all else is at 0 K. With the Fermi level less than 3.80 eV below the conduction-band bottom its energy is below zero, so it would form until it had pushed the Fermi level back.", "Only the nearest neighbours are listed, so longer bonds may be left out. HSE06 often makes so wide a gap too narrow, by a few tenths of an eV or, in the widest, by over 2 eV, so levels may lie further from one edge or both than is given, and one just inside the true gap may be missed. The edges' error also passes into the formation energies of charged states, and of those with a shallow or localised carrier."]}, "run_times": {"this_property": ["Our DFT code, r²SCAN single point (18 atoms, 60 k-points): 12 s on 4 vCPUs (AMD EPYC).", "Our DFT code, HSE06 single point with band energies (18 atoms, 30 k-points, bands at 1 k-point): 47 s on 16 vCPUs (AMD EPYC).", "Our DFT code, r²SCAN single point with band energies (18 atoms, 120 k-points, bands at 4 k-points): 9 s on 16 vCPUs (AMD EPYC).", "Our DFT code, r²SCAN DFPT Γ-point phonons, permittivity and Born charges with their ground state (18 atoms, 60 k-points, further k-points of its own for the field's response): 32 s on 16 vCPUs (AMD EPYC).", "pydefect, finite-size charge corrections, 17 runs: 2 to 5 s each on 4 vCPUs (AMD EPYC), summing to 61 s.", "Its runs, timed or not, include those on the perfect crystal, and any on an element, but not those behind its hull of competing phases."]}}